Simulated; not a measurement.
{"material": "amorphous Be₀.₈Ca₀.₂O₁ on 4H-SiC", "family": "amorphous insulators on GaN and silicon carbide", "design": {"channel": "4H-SiC", "host": "Be", "guest": "Ca", "share": 0.2, "nitrogen": 0}, "what": "one cell of amorphous Be₀.₈Ca₀.₂O₁", "formula": "Be56Ca14O70", "method": "Quenched from the melt with the learned potential PET-MAD, which also gave the vibrations, and relaxed with its cell in r²SCAN (our DFT code). The gap with vibrations is from one snapshot, so its difference from the gap at rest is noisy. A gap is at Γ. It passes over one filled level for every 20 anions, and up to as many empty ones that are spread over fewer than ten atoms. The optical permittivity is from r²SCAN in VASP.", "check_against_measurements": {"summary": "Barriers for holes were compared with 18 photoemission values from three groups, mostly of simple oxides on GaN. A change of insulator within one group's values was 0.63 eV off, against 1.03 eV for predicting no change, but among the metal oxides alone it was hardly better than predicting no change. Barriers for electrons failed the same check (1.6 eV off, no better than no change), and oxynitrides, the interface's own dipole and the other properties are unchecked.", "properties": {"barrier for holes": {"bar": "missed, with an error in a change of 0.63 eV, where 0.5 was allowed and predicting no change gives 1.03", "least_change_taken_as_resolved": "0.65 eV"}}, "failed": {"barrier for electrons": "an error in a change of 1.63 eV, against a bar of 0.50 and 1.60 for predicting no change"}}, "known_limit": "Against 12 measured cases on GaN and SiC, ten of this method's conduction edges were within about 0.8 eV, as often high as low. MgO's was about 3 eV too low, and that of an oxide of Al and Ti 1.5 eV too high. So a change in the barrier for electrons between insulators was no better than predicting none.", "caveats": ["By our own rule, a cell is partly crystallised if its cations' strongest Bragg peak is over half a perfect crystal's. Glassy ones have 0.15 to 0.4 of it, and some lie between.", "The hybrid's gaps of these glasses can miss those of real films by about 2 eV either way. Silica's is 9.9 eV against a measured 8.9 (Afanas'ev and Stesmans, 2000), and MgO's barriers on GaN are 2.3 eV for holes and 0.1 for electrons, against a measured 1.2 and 2.8 (Supardan and colleagues, 2019)."], "quench_ps": 14.7, "partly_crystallised": false, "density_g_cm3": 2.65, "optical_permittivity_zz": 2.838, "gap_ev": {"r2scan": 4.935, "hse06": 6.049, "dielectric_dependent_pbe0": 7.771, "dielectric_dependent_pbe0_with_vibrations": 7.283}, "cations": {"Be": {"anions_around": 3.5, "median_bond_angstrom": 1.607}, "Ca": {"anions_around": 6.571, "median_bond_angstrom": 2.41}}, "largest_force_left_ev_angstrom": 0.025, "structure_from_learned_potential": {"lattice_angstrom": [[11.133, 0.0, 0.0], [0.0, 11.133, 0.0], [0.0, 0.0, 11.133]], "sites_fractional": [["O", 0.6935, 0.076, 0.2339], ["O", 0.0021, 0.4275, 0.9284], ["O", 0.5723, 0.3158, 0.5663], ["Be", 0.4922, 0.3982, 0.1798], ["O", 0.1369, 0.7108, 0.6738], ["Ca", 0.3616, 0.2399, 0.3148], ["O", 0.6854, 0.9605, 0.039], ["O", 0.7911, 0.4124, 0.6261], ["O", 0.5314, 0.8539, 0.6006], ["O", 0.9485, 0.4312, 0.1752], ["Be", 0.5482, 0.9767, 0.0729], ["O", 0.4816, 0.8853, 0.1468], ["Be", 0.0254, 0.4879, 0.0582], ["Be", 0.2012, 0.1559, 0.8975], ["Be", 0.5344, 0.9073, 0.4694], ["Be", 0.9003, 0.3322, 0.93], ["Ca", 0.3291, 0.8014, 0.6605], ["Be", 0.295, 0.5753, 0.1969], ["Ca", 0.6836, 0.7121, 0.6369], ["Be", 0.0665, 0.7004, 0.1811], ["Be", 0.7233, 0.0338, 0.5593], ["Be", 0.0999, 0.9929, 0.8327], ["Be", 0.7127, 0.5637, 0.4281], ["O", 0.3988, 0.1562, 0.6464], ["Be", 0.7704, 0.7124, 0.2693], ["Be", 0.5124, 0.8203, 0.8511], ["Be", 0.4071, 0.9504, 0.2459], ["O", 0.4253, 0.4659, 0.8824], ["Be", 0.8863, 0.2989, 0.1609], ["O", 0.9929, 0.023, 0.4118], ["Be", 0.2415, 0.328, 0.0514], ["Be", 0.496, 0.5821, 0.8078], ["O", 0.6566, 0.9769, 0.4403], ["O", 0.4233, 0.9051, 0.3794], ["O", 0.764, 0.6882, 0.4066], ["O", 0.7906, 0.6137, 0.1684], ["Be", 0.4243, 0.4787, 0.0259], ["O", 0.8353, 0.0049, 0.8604], ["O", 0.0177, 0.5011, 0.656], ["Ca", 0.6816, 0.1845, 0.0237], ["O", 0.8301, 0.7434, 0.9636], ["O", 0.768, 0.4626, 0.348], ["Be", 0.8752, 0.9241, 0.7335], ["O", 0.5535, 0.6921, 0.8753], ["O", 0.1904, 0.5287, 0.8249], ["O", 0.0608, 0.0444, 0.1801], ["O", 0.1416, 0.1882, 0.3319], ["O", 0.0409, 0.8258, 0.5179], ["O", 0.7034, 0.2417, 0.3756], ["O", 0.5075, 0.1535, 0.4256], ["Be", 0.1121, 0.9388, 0.4582], ["Be", 0.3374, 0.2804, 0.6144], ["Be", 0.1847, 0.1214, 0.209], ["Be", 0.7183, 0.9509, 0.1765], ["O", 0.0598, 0.1679, 0.5775], ["O", 0.8156, 0.5829, 0.7769], ["Be", 0.9211, 0.122, 0.8842], ["Be", 0.0883, 0.9187, 0.2453], ["Be", 0.0163, 0.1182, 0.3045], ["O", 0.9123, 0.7846, 0.7443], ["Be", 0.8734, 0.6633, 0.064], ["Be", 0.8801, 0.4993, 0.685], ["Be", 0.5234, 0.1689, 0.5772], ["O", 0.0119, 0.6341, 0.0681], ["Ca", 0.2168, 0.6708, 0.9729], ["Be", 0.5763, 0.2807, 0.4278], ["O", 0.5363, 0.3665, 0.3073], ["O", 0.0455, 0.0821, 0.9383], ["O", 0.3025, 0.5103, 0.3251], ["Be", 0.0662, 0.4879, 0.5205], ["Be", 0.7191, 0.9421, 0.9062], ["O", 0.1868, 0.9064, 0.3393], ["O", 0.7633, 0.4117, 0.9422], ["O", 0.1848, 0.0986, 0.7694], ["Be", 0.6935, 0.426, 0.06], ["Be", 0.2773, 0.9326, 0.9151], ["O", 0.0071, 0.8193, 0.2025], ["Be", 0.8381, 0.4974, 0.2305], ["Be", 0.1123, 0.5854, 0.7238], ["O", 0.737, 0.3366, 0.1605], ["O", 0.2121, 0.2976, 0.9059], ["O", 0.1029, 0.5952, 0.4493], ["O", 0.1897, 0.6642, 0.2254], ["O", 0.7652, 0.9155, 0.6348], ["O", 0.2767, 0.7252, 0.4651], ["Be", 0.3009, 0.104, 0.5566], ["Be", 0.6202, 0.941, 0.6793], ["O", 0.611, 0.9176, 0.8221], ["Be", 0.9552, 0.0952, 0.5259], ["O", 0.1716, 0.4609, 0.0641], ["O", 0.3262, 0.0674, 0.2045], ["Be", 0.134, 0.2367, 0.4687], ["Be", 0.6216, 0.0886, 0.3652], ["O", 0.9029, 0.2413, 0.817], ["O", 0.9079, 0.21, 0.2769], ["Be", 0.1219, 0.056, 0.6507], ["Be", 0.6437, 0.438, 0.6134], ["Ca", 0.7325, 0.2312, 0.714], ["Ca", 0.8526, 0.8706, 0.423], ["Be", 0.043, 0.1541, 0.0653], ["O", 0.607, 0.4756, 0.7607], ["O", 0.3763, 0.6018, 0.0861], ["Be", 0.5306, 0.3787, 0.8368], ["Be", 0.6819, 0.3604, 0.2912], ["O", 0.3767, 0.3562, 0.1135], ["Ca", 0.5636, 0.6962, 0.0812], ["Be", 0.3691, 0.0892, 0.073], ["Be", 0.2157, 0.6241, 0.3659], ["Be", 0.0298, 0.8153, 0.6645], ["Ca", 0.0871, 0.3048, 0.7302], ["O", 0.3842, 0.8704, 0.8552], ["O", 0.2922, 0.0656, 0.9618], ["O", 0.8272, 0.1282, 0.5516], ["Ca", 0.9693, 0.8931, 0.0158], ["O", 0.2174, 0.9931, 0.5584], ["Be", 0.7779, 0.1706, 0.285], ["O", 0.0224, 0.9634, 0.7094], ["Ca", 0.406, 0.5327, 0.5171], ["O", 0.3086, 0.4007, 0.6617], ["Be", 0.1295, 0.7142, 0.5229], ["O", 0.0669, 0.3657, 0.4635], ["O", 0.5663, 0.474, 0.0844], ["O", 0.1519, 0.8752, 0.9087], ["O", 0.7575, 0.8392, 0.232], ["O", 0.162, 0.2271, 0.1144], ["Ca", 0.1249, 0.392, 0.2678], ["O", 0.6131, 0.0811, 0.6448], ["Be", 0.8598, 0.7016, 0.8368], ["O", 0.5015, 0.0995, 0.0415], ["Be", 0.1446, 0.4267, 0.9226], ["O", 0.9103, 0.2249, 0.0426], ["Be", 0.728, 0.491, 0.8331], ["Be", 0.2968, 0.8452, 0.3952], ["O", 0.3977, 0.6112, 0.7094], ["O", 0.5785, 0.2539, 0.8552], ["Be", 0.3236, 0.4953, 0.7656], ["Ca", 0.8693, 0.3163, 0.4667], ["O", 0.6172, 0.5494, 0.5273], ["O", 0.2725, 0.2328, 0.501], ["Ca", 0.4612, 0.0911, 0.8287]]}, "structure_after_r2scan": {"lattice_angstrom": [[11.154, 0.365, -0.06], [0.365, 11.005, -0.112], [-0.06, -0.112, 11.17]], "sites_fractional": [["O", 0.7216, 0.0489, 0.2651], ["O", 0.984, 0.4556, 0.923], ["O", 0.5765, 0.3126, 0.565], ["Be", 0.4753, 0.386, 0.1756], ["O", 0.1473, 0.7144, 0.6813], ["Ca", 0.3521, 0.2525, 0.3396], ["O", 0.6997, 0.9527, 0.0593], ["O", 0.7895, 0.4218, 0.6248], ["O", 0.5312, 0.8575, 0.619], ["O", 0.924, 0.4293, 0.1594], ["Be", 0.5634, 0.9708, 0.0904], ["O", 0.5001, 0.8811, 0.1651], ["Be", 0.9958, 0.505, 0.0597], ["Be", 0.1971, 0.1636, 0.892], ["Be", 0.5302, 0.9027, 0.4853], ["Be", 0.8724, 0.3844, 0.9058], ["Ca", 0.329, 0.8193, 0.6696], ["Be", 0.2425, 0.549, 0.134], ["Ca", 0.6848, 0.7137, 0.6083], ["Be", 0.0863, 0.6966, 0.1567], ["Be", 0.7234, 0.0195, 0.5694], ["Be", 0.1101, 0.0119, 0.8138], ["Be", 0.6929, 0.5663, 0.4134], ["O", 0.4039, 0.1554, 0.6503], ["Be", 0.7675, 0.7143, 0.2701], ["Be", 0.5383, 0.8044, 0.8631], ["Be", 0.4142, 0.9494, 0.2567], ["O", 0.4251, 0.4555, 0.8778], ["Be", 0.8754, 0.2887, 0.1523], ["O", 0.9953, 0.0182, 0.4061], ["Be", 0.2271, 0.325, 0.0488], ["Be", 0.4907, 0.5743, 0.808], ["O", 0.6568, 0.9496, 0.4544], ["O", 0.4252, 0.9003, 0.3897], ["O", 0.749, 0.6925, 0.4032], ["O", 0.7513, 0.6268, 0.1599], ["Be", 0.412, 0.4681, 0.018], ["O", 0.8401, 0.0117, 0.8745], ["O", 0.0066, 0.5162, 0.6598], ["Ca", 0.698, 0.1598, 0.0173], ["O", 0.818, 0.7746, 0.9605], ["O", 0.7475, 0.4679, 0.3273], ["Be", 0.8825, 0.9344, 0.748], ["O", 0.5753, 0.6643, 0.8842], ["O", 0.1809, 0.5333, 0.8302], ["O", 0.0778, 0.0369, 0.1783], ["O", 0.1425, 0.1845, 0.3363], ["O", 0.0483, 0.8257, 0.5213], ["O", 0.7078, 0.2503, 0.3684], ["O", 0.5214, 0.1444, 0.4289], ["Be", 0.1141, 0.9323, 0.4507], ["Be", 0.33, 0.2812, 0.6242], ["Be", 0.1922, 0.1236, 0.2122], ["Be", 0.7561, 0.9376, 0.184], ["O", 0.0379, 0.1775, 0.5699], ["O", 0.7957, 0.6134, 0.7671], ["Be", 0.9239, 0.1449, 0.912], ["Be", 0.1428, 0.9074, 0.2082], ["Be", 0.0231, 0.11, 0.3019], ["O", 0.9449, 0.7951, 0.7758], ["Be", 0.8455, 0.7098, 0.0863], ["Be", 0.8676, 0.5144, 0.6866], ["Be", 0.5284, 0.1663, 0.5806], ["O", 0.9771, 0.6485, 0.0893], ["Ca", 0.2578, 0.7053, 0.9131], ["Be", 0.5816, 0.2731, 0.424], ["O", 0.5273, 0.354, 0.2985], ["O", 0.0622, 0.0902, 0.931], ["O", 0.2877, 0.4535, 0.3607], ["Be", 0.0596, 0.4939, 0.5269], ["Be", 0.7449, 0.9077, 0.9298], ["O", 0.1925, 0.8873, 0.335], ["O", 0.7446, 0.4535, 0.9383], ["O", 0.1807, 0.1203, 0.7531], ["Be", 0.6728, 0.4207, 0.048], ["Be", 0.2999, 0.9447, 0.9108], ["O", 0.1366, 0.8113, 0.108], ["Be", 0.8097, 0.5018, 0.2092], ["Be", 0.1049, 0.5941, 0.727], ["O", 0.7264, 0.3271, 0.1428], ["O", 0.194, 0.3058, 0.907], ["O", 0.1166, 0.5942, 0.4673], ["O", 0.1675, 0.6136, 0.2366], ["O", 0.776, 0.9048, 0.6481], ["O", 0.292, 0.7292, 0.4888], ["Be", 0.2929, 0.1042, 0.575], ["Be", 0.6322, 0.9343, 0.6986], ["O", 0.6297, 0.9011, 0.8371], ["Be", 0.947, 0.0934, 0.5163], ["O", 0.1509, 0.465, 0.0674], ["O", 0.3323, 0.0674, 0.2052], ["Be", 0.1226, 0.2418, 0.4706], ["Be", 0.6285, 0.0589, 0.3743], ["O", 0.8929, 0.2612, 0.8317], ["O", 0.9116, 0.2101, 0.2772], ["Be", 0.1111, 0.0667, 0.6391], ["Be", 0.639, 0.4416, 0.6087], ["Ca", 0.738, 0.2326, 0.71], ["Ca", 0.8658, 0.8665, 0.4303], ["Be", 0.0502, 0.1409, 0.0694], ["O", 0.5973, 0.4792, 0.7494], ["O", 0.3472, 0.5969, 0.0648], ["Be", 0.5397, 0.3782, 0.8305], ["Be", 0.6712, 0.3553, 0.2772], ["O", 0.3605, 0.355, 0.1027], ["Ca", 0.5336, 0.6786, 0.0955], ["Be", 0.3775, 0.0949, 0.0747], ["Be", 0.2047, 0.5694, 0.3618], ["Be", 0.0419, 0.8227, 0.6704], ["Ca", 0.0712, 0.3115, 0.7321], ["O", 0.4084, 0.8555, 0.8837], ["O", 0.3055, 0.0791, 0.9536], ["O", 0.8161, 0.1144, 0.541], ["Ca", 0.0015, 0.8843, 0.9742], ["O", 0.2135, 0.9939, 0.5572], ["Be", 0.7891, 0.1598, 0.3007], ["O", 0.0195, 0.9776, 0.7037], ["Ca", 0.3914, 0.534, 0.5281], ["O", 0.3091, 0.4079, 0.6656], ["Be", 0.1499, 0.7144, 0.5305], ["O", 0.0504, 0.3743, 0.4611], ["O", 0.545, 0.4662, 0.0859], ["O", 0.1841, 0.8957, 0.8616], ["O", 0.831, 0.8227, 0.2194], ["O", 0.1572, 0.227, 0.1168], ["Ca", 0.098, 0.3813, 0.2631], ["O", 0.6191, 0.076, 0.658], ["Be", 0.8571, 0.7174, 0.8368], ["O", 0.5113, 0.0939, 0.0494], ["Be", 0.1285, 0.442, 0.9234], ["O", 0.9083, 0.1898, 0.0514], ["Be", 0.6907, 0.5524, 0.8424], ["Be", 0.3051, 0.8353, 0.4041], ["O", 0.3797, 0.6242, 0.7375], ["O", 0.5955, 0.2546, 0.8598], ["Be", 0.3165, 0.495, 0.7745], ["Ca", 0.8611, 0.3261, 0.4619], ["O", 0.6054, 0.5504, 0.5165], ["O", 0.2553, 0.2309, 0.5206], ["Ca", 0.4823, 0.0966, 0.8343]]}, "run_times": ["r²SCAN and HSE06 on the channel's crystal in our DFT code (8 atoms): 8 s on 16 vCPUs (Intel Xeon).", "melt, quench and vibrations of the glass with PET-MAD, 6 runs (140 atoms): 3,259 to 3,613 s each on 4 vCPUs (AMD EPYC).", "r²SCAN relaxation of the glass in our DFT code, 6 runs (140 atoms): 120 to 426 s each on 16 vCPUs (AMD EPYC, Intel Xeon).", "levels of the glass in our DFT code, once with HSE06 and twice with dielectric-dependent PBE0, 6 runs (140 atoms): 151 to 317 s each on 16 vCPUs (AMD EPYC, Intel Xeon).", "melt and quench of the insulator on the channel with PET-MAD, 10 runs (310 atoms): 1,096 to 2,112 s each on 16 vCPUs (AMD EPYC, Intel Xeon).", "r²SCAN relaxation of the stack in our DFT code, 10 runs (406 atoms): 136 to 424 s each on 16 vCPUs (AMD EPYC, Intel Xeon)."]}